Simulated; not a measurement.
{"property": "core-level binding energies and their shifts (XPS)", "surface": "bare W(110)", "species": "NO (nitric oxide), adsorbed whole. Its O is bonded to 1 W of the surface; its N is bonded to 3 W of the surface.", "structure_from": "r²SCAN+rVV10 in our DFT code relaxed it, after a search with a learned potential. It's the lowest structure found in which the adsorbate stays whole, but the search also met a lower product of a reaction. In that functional it lies at -3.92 eV from the clean slab and the free adsorbate.", "series": ["Core levels after adsorption of light diatomic gases on bare W(110), changing the molecule", "Core levels after adsorption of NO on the close-packed faces of bare metals, changing the metal", "Core levels after adsorption of NO on the metals, nitrides and oxides that meet in selective deposition, changing the surface"], "slab": "The slab was cut from the bulk crystal, with 4 atomic layers. The lowest 2 are held at the bulk's places. Here its cell has 64 W, N and O in all, on 1.13 nm², which makes 0.88 of the added species per nm².", "definition": "A binding energy is the energy that takes one electron out of that atom's core shell, with the other electrons relaxed and the nuclei held, as in the main line of an X-ray photoelectron spectrum (XPS). It counts from the Fermi level. For a shift from a gas, the clean face's work function is added. A shift is this line less the other, so that a positive one is a higher binding energy. Its initial-state part is the change in the depth of the shell's Kohn–Sham level without a hole, and its final-state part is the rest, which is negative where the hole is better screened. Satellites, multiplets and vibrations are left out.", "method": "Plane-wave PAW DFT in VASP 6.6.1, in r²SCAN, RPBE and PBEsol, all on that one structure, with a cutoff of 450 eV, real-space projectors, Gaussian smearing of 0.15 eV, a Γ-centred 3×3 mesh, and the Coulomb kernel cut off across the vacuum. The PAW files are W_sv_GW, N_GW and O. Each energy is the difference of two self-consistent total energies, with and without the hole (ΔSCF). The hole is spherical and has no spin, and the rest of the core is frozen. The runs have no spin. The electron goes to the Fermi level. Our own classical correction, for a charge and its mirror image with the calculated dipole, takes out the repulsion of the hole's periodic images. Charges are Bader's, from critic2, and count the hole's own. They're only a rough guide to a shift, since a hole makes its atom's basin swell, and the border between two atoms of one element moves easily. So a species' gain of Bader electrons overstates what the hole draws from the slab, most of all where its atom is bonded to the surface. A bond here is a distance within about 0.4 Å of the sum of two covalent radii.", "scale": "The calculation gives only differences, so each functional is made to match one measured line of each element, which no shift depends on: O 1s at 539.9 eV in H2O gas (as given by Ozaki et al., 2016); N 1s at 405.52 eV in NH3 gas (as given by Jana and Herbert, 2023); W 4f7/2 at 31.4 eV from the Fermi level in tungsten (as given by the X-Ray Data Booklet).", "known_errors": "Our lab check was on faces of metals, clean and with atoms or small molecules. r²SCAN missed 19 measured shifts of the substrate's own top atoms by 0.07 eV on average, or 20% of their mean size (RPBE by 0.06 eV and PBEsol by 0.06 eV), and by 0.1 at most, and had the right sign in 15 of the 15 of 0.2 eV or more. It missed 34 binding energies by 0.20 eV on average, or 0.05% (RPBE by 0.26 eV and PBEsol by 0.27 eV), and by 0.7 at most. In a change of those from one species or surface to another it missed by 0.29 eV, or 23% of the changes' mean size. That met our own marks. It had no case like this one, with such a species on this sort of substrate, so these values' errors may be larger. On the molecules by which we chose the PAW files, r²SCAN's shifts differed on average from those of all-electron PySCF, whose whole core relaxes, by 0.03 eV for O (2%; 8 molecules; 0.05 eV in the final-state part alone), 0.04 eV for N (1%; 8 molecules; 0.02 eV in the final-state part alone) and 0.07 eV for W (1%; 4 molecules; 0.03 eV in the final-state part alone). In tests on Al, Cu or Ru, a line moved by 0.02 eV on average and 0.07 at most with the holes twice as far apart, at the same coverage (6 holes, in PBEsol); by 0.01 eV on average and 0.02 at most with a finer k-mesh (6 holes, in PBEsol); by 0.04 eV on average and 0.14 at most with a cutoff of 600 eV and exact projectors (6 holes, in r²SCAN). At the top of a tall species the holes' distance moved one by 0.11 eV. No thicker slab of a metal was tested. No shift of a surface species from a free molecule was checked against measurements, and such a one also has the error of the face's vacuum level. The lines are for this coverage, and include the field of the species in the other cells. In three PBEsol tests outside metals, a quarter of the coverage moved a line by 0.14 to 0.37 eV, or 14 to 27% of the species' change to the vacuum level. A line also depends on its structure: bonds 0.02 Å shorter moved one molecule's Hf 4f by 0.22 eV.", "substrate": {"about": "Its own lines are of a hole in a supercell of 64 atoms of the bulk crystal, at the slab's calculated lattice. The scales' crystals have lattices of their own, so even a pure metal's line can differ a little from the one that sets its scale.", "binding_energy_eV": {"W 4f7/2": {"r²SCAN": 31.39, "RPBE": 31.39, "PBEsol": 31.39}}, "clean_face's_work_function_eV": {"r²SCAN": 4.92, "RPBE": 4.68, "PBEsol": 4.92}, "work_function_with_the_species_in_r²SCAN_eV": 5.06}, "lines": [{"line": "O 1s", "atom": "O1", "which_is": "O in NO, bonded to N, and to W of the surface", "atoms_like_it_with_itself": 1, "bond_lengths_ang": {"N": [1.44], "surface W": [1.96]}, "height_over_the_clean_face's_outermost_heavy_atom_ang": 2.0, "binding_energy_eV": {"r²SCAN": 530.76, "RPBE": 530.83, "PBEsol": 530.99}, "shifts": [{"from": "free H2O's O bonded to 2 H", "eV": {"r²SCAN": -4.23, "RPBE": -4.39, "PBEsol": -3.99}, "initial-state_part_in_r²SCAN_eV": 1.81, "final-state_part_in_r²SCAN_eV": -6.04}], "in_r²SCAN": {"bader_charge_without_and_with_the_hole_e": [-0.65, -0.47], "species'_gain_of_bader_electrons_with_the_hole": 0.78, "correction_for_the_hole's_images_already_included_eV": 0.0}}, {"line": "N 1s", "atom": "N2", "which_is": "N in NO, bonded to O, and to 3 W of the surface", "atoms_like_it_with_itself": 1, "bond_lengths_ang": {"O": [1.44], "surface W": [2.02, 2.04, 2.22]}, "height_over_the_clean_face's_outermost_heavy_atom_ang": 1.3, "binding_energy_eV": {"r²SCAN": 398.22, "RPBE": 398.3, "PBEsol": 398.52}, "shifts": [{"from": "free NH3's N bonded to 3 H", "eV": {"r²SCAN": -2.38, "RPBE": -2.53, "PBEsol": -2.09}, "initial-state_part_in_r²SCAN_eV": 3.01, "final-state_part_in_r²SCAN_eV": -5.39}], "in_r²SCAN": {"bader_charge_without_and_with_the_hole_e": [-0.8, -0.8], "species'_gain_of_bader_electrons_with_the_hole": 0.84, "correction_for_the_hole's_images_already_included_eV": 0.0}}, {"line": "W 4f7/2", "atom": "W3", "which_is": "surface W bonded to 10 W, and to O and N of the species", "atoms_like_it_with_itself": 1, "bond_lengths_ang": {"W": "2.73 to 3.19", "species O": [1.96], "species N": [2.22]}, "height_over_the_clean_face's_outermost_heavy_atom_ang": 0.1, "binding_energy_eV": {"r²SCAN": 31.67, "RPBE": 31.64, "PBEsol": 31.65}, "shifts": [{"from": "the substrate's own line", "eV": {"r²SCAN": 0.28, "RPBE": 0.25, "PBEsol": 0.25}, "initial-state_part_in_r²SCAN_eV": 0.37, "final-state_part_in_r²SCAN_eV": -0.09}], "in_r²SCAN": {"bader_charge_without_and_with_the_hole_e": [0.54, -0.01], "correction_for_the_hole's_images_already_included_eV": 0.0}}, {"line": "W 4f7/2", "atom": "W4", "which_is": "surface W bonded to 10 W, and to N of the species", "atoms_like_it_with_itself": 2, "bond_lengths_ang": {"W": "2.68 to 3.20", "species N": [2.04]}, "height_over_the_clean_face's_outermost_heavy_atom_ang": 0.1, "binding_energy_eV": {"r²SCAN": 31.24, "RPBE": 31.24, "PBEsol": 31.25}, "shifts": [{"from": "the substrate's own line", "eV": {"r²SCAN": -0.15, "RPBE": -0.15, "PBEsol": -0.14}, "initial-state_part_in_r²SCAN_eV": -0.01, "final-state_part_in_r²SCAN_eV": -0.14}], "in_r²SCAN": {"bader_charge_without_and_with_the_hole_e": [0.36, -0.21], "range_of_the_like_atoms'_initial-state_shifts_from_this_one_eV": [0.0, 0.07], "correction_for_the_hole's_images_already_included_eV": 0.0}}], "agreement_of_the_functionals": {"shifts_whose_sign_they_agree_on": 4, "shifts_whose_sign_they_disagree_on": 0, "their_mean_span": "0.22 eV, or 12% of the shifts' mean size"}, "clean_face's_top_atoms'_binding_energies_in_r²SCAN_eV": ["W bonded to 10 W, 0.0 Å deep: 31.16", "W bonded to 14 W, 2.2 Å deep: 31.40"], "structure": {"about": "In Å, with z along the outward normal. The atoms with lines are numbered, and the rest of the species and the slab's nearest atoms follow.", "cell_ang": [[10.951, 0.0, 0.0], [-3.65, 10.325, 0.0], [0.0, 0.0, 19.0]], "atoms": ["O1 0.00 0.00 0.00", "N2 -0.04 -1.27 -0.67", "W3 0.39 0.57 -1.84", "W4 1.37 -2.08 -1.91", "W -1.44 -2.02 -1.92", "W 2.22 -4.62 -1.97", "W 4.04 -2.03 -1.97", "W 0.39 -3.32 -4.13", "W 2.20 -0.73 -4.12", "W -0.52 3.14 -1.98", "W 3.13 0.55 -1.99", "W -0.52 -0.74 -4.13", "W -2.41 0.60 -1.97", "W 1.32 1.86 -4.16", "W 3.13 -3.32 -4.14", "W 2.21 3.13 -1.99", "W -0.51 -4.63 -1.99", "W -1.42 1.83 -4.13"]}, "run_times": ["the ground state of a slab in VASP, in PBEsol and then RPBE and then r²SCAN (66 atoms): 6,469 s on 16 vCPUs (AMD EPYC).", "a core hole of a slab in VASP, in PBEsol and then RPBE and then r²SCAN, 4 runs (66 atoms): 5,316 to 8,030 s each on 16 vCPUs (AMD EPYC, Intel Xeon)."]}